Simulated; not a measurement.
{"film": "densified amorphous SiO₂", "gas": "NH₃", "method": "Plane-wave PAW DFT in VASP 6.6.1, at Γ, in fixed periodic cells with one neutral molecule or atom of the gas. The learned potential PET-MAD-S 1.6, with D3, proposed the sites and paths, and chose the optimiser's steps. Any structure here was then relaxed on r²SCAN+rVV10's own forces, with a cutoff of 400 eV and VASP's standard PAW datasets for most non-metals. Those settings also gave the vibrations, and leave multiple bonds such as N₂'s about 1% too long. Energies are single points at those structures, with more accurate datasets and a cutoff of 600 eV, in r²SCAN+rVV10, rev-vdW-DF2, PBE0-D3(BJ) and r²SCAN. The last lacks long-range dispersion, and any of them may prefer another site or path than the first's. Spin is assumed to be absent. Energies have no zero-point or thermal term, unless they say so.", "cells": "The film is modelled by 5 periodic cells, with no surface, which were chosen from 12 for a low energy and a wide gap. Each was built from chosen groups, with no dangling bond, by Wooten, Winer and Weaire's bond switching on our own rough springs, at a chosen 2.7 g/cm³, so its chemistry is assumed, and a deposited film has more defects. The learned potential PET-MAD-S 1.6 then relaxed each, with or without a brief anneal, and kept whichever of 40 or more local disturbances lowered it, and r²SCAN+rVV10 relaxed it to zero stress. This case tried 5 of them, with their atoms relaxed again in VASP.", "check_against_measurements": "This case has no verdict of its own. r²SCAN+rVV10's medians, with zero-point energy, were compared with measurements by marks that were set beforehand. For He, Ne, H₂, O₂, Ar and N₂ in plain, melt-quenched amorphous SiO₂ they're 0.07 eV from silica glass's heats of solution on average, and five bind too strongly. That passes the mark of 0.1 eV, but is 64% of their mean size, so it shows little more than that they're small. SiO₂ of ordinary density that was built by bond switching does the same.", "known_errors": "These are in r²SCAN+rVV10, with percentages of the values' mean size. A case's cells scatter by 0.12 eV (33%) on average, as a standard deviation, so a median of five is itself rough. In cells of 22 films, nearly all of light elements, eight k-points, relaxing at the final settings, or single points in a second code (our DFT code) each moved the value by at most 0.006 eV (under 2%) on average, as did eight copies of the cell with one molecule, in the learned potential. A harder search from another seed found a site more than 0.05 eV lower in 1 of 30 cells, by 0.38 eV (57% of that one).", "film_alone": {"atoms_in_a_cell": {"Si": 40, "O": 80}, "density_g_per_cm3": 2.55, "median_gap_at_Γ_eV": {"r²SCAN+rVV10": 6.13, "rev-vdW-DF2": 5.42, "PBE0-D3(BJ)": 8.2, "r²SCAN": 6.24}}, "definitions": "A cell's energy of solution is that of moving one molecule or atom from the vacuum to the lowest site found in that cell, and is negative where it binds. The gas has to stay whole, with no new covalent bond, though it may bind to a metal's ion, and H₂O, NH₃, HF and H₂ to any cation. The potential relaxed it from dozens of starts in each cell, and r²SCAN+rVV10 from the lowest few of those. A real film also has rare sites that cells so small lack, which could hold the first of a gas more tightly. The gas's vibrations are harmonic, with the film held. One whose force constant is negative or under 0.05 eV/Å² is listed as soft, and is raised to that wherever it's used. The film's strain energy is that of its atoms as they stand, with the gas taken away, minus the relaxed film's. Two of the film's atoms count as bonded up to 0.33 Å beyond their covalent radii's sum, but not a metal to a metal, Si or Ge, nor two cations that only share an edge. A bond is listed as broken or made only if their distance also changes by more than 0.5 Å.", "cells_with_a_value": 5, "free_gas_in_r²SCAN+rVV10": {"bonds_Å": [1.017, 1.017, 1.018], "wavenumbers_per_cm": [1030, 1650, 1650, 3460, 3580, 3580]}, "median_energy_of_solution_eV": {"r²SCAN+rVV10": -0.62, "rev-vdW-DF2": -0.5, "PBE0-D3(BJ)": -0.61, "r²SCAN": -0.35}, "methods_with_dispersion_agree": {"on_the_sign": true, "spread_eV": 0.12, "as_a_percent_of_r²SCAN+rVV10's": 19}, "r²SCAN+rVV10's_median_with_the_gas's_zero-point_energy_eV": -0.47, "by_cell": {"cell 1": {"energy_above_the_free_gas_eV": {"r²SCAN+rVV10": -0.63, "rev-vdW-DF2": -0.44, "PBE0-D3(BJ)": -0.66, "r²SCAN": -0.36}, "r²SCAN+rVV10": {"zero-point_energy_above_the_free_gas's_eV": 0.18, "gas's_wavenumbers_per_cm": [140, 330, 360, 510, 810, 880, 1350, 1610, 1650, 3330, 3400, 3490], "gas's_bonds_Å": [1.023, 1.025, 1.03], "nearest_contacts_Å": "H···O 1.84, N···Si 1.89, H···O 1.94, H···O 2.23, N···O 2.46, H···O 2.57", "gas's_Bader_charge": 0.03, "from_its_centre_to_the_untouched_film's_nearest_atom_Å": 1.84, "film's_largest_move_Å": "O 0.68", "film's_strain_energy_eV": 1.87, "film's_bonds_changed": "none", "gas's_atoms_from_its_centre_Å": "N 0.06 0.00 -0.01; H -0.38 0.82 -0.43; H -0.43 -0.82 -0.40; H -0.08 0.01 1.00", "film's_atoms_within_4_Å_of_that_centre": "Si 1.89 -0.16 -0.50; O 2.10 -0.39 1.21; O 1.34 0.07 -2.11; O -1.12 0.49 2.45; O -0.57 -1.70 -2.12; O 2.44 -1.69 -0.84; Si 0.25 -0.60 -3.05; O 0.02 2.72 1.55; O 2.85 1.16 -0.59; O -2.36 1.96 0.76; Si -1.37 2.06 2.04; O 0.62 -3.43 -0.02; O -0.79 0.57 -3.53; Si 1.84 -3.14 -1.05; O -2.18 -2.94 1.01; O -3.04 -2.09 -1.26; Si -1.98 -2.43 -2.44"}}, "cell 2": {"energy_above_the_free_gas_eV": {"r²SCAN+rVV10": -0.61, "rev-vdW-DF2": -0.5, "PBE0-D3(BJ)": -0.55, "r²SCAN": -0.34}, "r²SCAN+rVV10": {"zero-point_energy_above_the_free_gas's_eV": 0.08, "gas's_wavenumbers_per_cm": ["soft", 120, 140, 200, 320, 340, 1100, 1630, 1650, 3450, 3550, 3590], "gas's_bonds_Å": [1.016, 1.02, 1.021], "nearest_contacts_Å": "H···O 2.24, H···O 2.25, H···O 2.46, H···O 2.56, H···O 2.73, H···O 2.76", "gas's_Bader_charge": 0.01, "from_its_centre_to_the_untouched_film's_nearest_atom_Å": 2.89, "film's_largest_move_Å": "O 0.15", "film's_strain_energy_eV": 0.06, "film's_bonds_changed": "none", "gas's_atoms_from_its_centre_Å": "N 0.06 -0.02 0.02; H -0.67 -0.15 0.72; H 0.06 0.97 -0.20; H -0.25 -0.51 -0.82", "film's_atoms_within_4_Å_of_that_centre": "O 2.10 0.78 2.05; O -0.73 -2.62 -1.42; O -0.05 -0.70 3.04; O 1.97 -0.49 -2.40; O 0.03 3.19 0.12; Si 1.58 -0.52 2.84; O 2.26 -2.44 -0.53; O 2.49 2.28 -0.05; Si 2.93 -1.18 -1.27; O 3.42 -0.12 -0.14; Si 3.13 1.12 0.85; O -1.96 2.28 1.70; O -0.93 -0.63 -3.28; O 0.96 1.93 -2.75; O 2.18 -1.82 2.07; O 0.41 -3.42 0.90; Si 1.96 -2.98 0.97; O -3.78 -0.22 -0.02; O -1.68 1.85 -2.90; Si -0.62 -3.78 -0.28; Si -0.94 -2.24 -2.99; Si -1.14 3.60 1.18; Si 1.63 3.62 0.07; Si 2.05 0.87 -3.30"}}, "cell 3": {"energy_above_the_free_gas_eV": {"r²SCAN+rVV10": -0.62, "rev-vdW-DF2": -0.5, "PBE0-D3(BJ)": -0.6, "r²SCAN": -0.35}, "r²SCAN+rVV10": {"zero-point_energy_above_the_free_gas's_eV": 0.15, "gas's_wavenumbers_per_cm": [130, 200, 240, 370, 710, 760, 1300, 1600, 1620, 3420, 3520, 3540], "gas's_bonds_Å": [1.021, 1.022, 1.023], "nearest_contacts_Å": "N···Si 2.05, H···O 2.37, H···O 2.45, N···O 2.47, H···O 2.60, H···O 2.60", "gas's_Bader_charge": 0.05, "from_its_centre_to_the_untouched_film's_nearest_atom_Å": 2.37, "film's_largest_move_Å": "Si 0.34", "film's_strain_energy_eV": 1.1, "film's_bonds_changed": "none", "gas's_atoms_from_its_centre_Å": "N -0.01 -0.05 0.04; H 0.73 -0.28 -0.63; H -0.86 0.20 -0.47; H 0.29 0.80 0.52", "film's_atoms_within_4_Å_of_that_centre": "Si -0.26 -1.56 1.41; O 1.40 -1.65 1.19; O -1.32 -0.45 2.10; O -1.06 -2.47 0.32; O -0.86 2.92 -0.70; O -1.04 -2.00 -2.27; O 3.23 0.42 -0.58; O -0.61 1.50 -2.92; Si -1.89 -2.59 -1.04; O 2.48 1.44 1.77; O 0.34 2.97 1.66; O 1.98 1.27 -2.70; O -3.22 -1.67 -1.01; Si 0.72 0.89 -3.63; O 0.67 -0.72 -3.68; O -0.28 -2.60 2.78; Si -1.23 2.85 -2.28; Si -2.87 -0.69 2.47; Si -0.39 3.89 0.53; Si 3.71 1.20 0.76"}}, "cell 4": {"energy_above_the_free_gas_eV": {"r²SCAN+rVV10": -0.61, "rev-vdW-DF2": -0.46, "PBE0-D3(BJ)": -0.61, "r²SCAN": -0.34}, "r²SCAN+rVV10": {"zero-point_energy_above_the_free_gas's_eV": 0.19, "gas's_wavenumbers_per_cm": [200, 250, 320, 510, 800, 840, 1390, 1600, 1640, 3420, 3500, 3510], "gas's_bonds_Å": [1.021, 1.021, 1.022], "nearest_contacts_Å": "N···Si 1.92, H···O 2.00, H···O 2.07, H···O 2.31, N···O 2.44, N···O 2.47", "gas's_Bader_charge": 0.04, "from_its_centre_to_the_untouched_film's_nearest_atom_Å": 2.12, "film's_largest_move_Å": "O 0.39", "film's_strain_energy_eV": 1.27, "film's_bonds_changed": "none", "gas's_atoms_from_its_centre_Å": "N -0.02 0.02 0.06; H -0.69 -0.59 -0.42; H 0.14 0.78 -0.60; H 0.86 -0.48 0.14", "film's_atoms_within_4_Å_of_that_centre": "Si -0.73 0.53 1.78; O -0.54 -1.07 2.19; O -2.05 1.14 0.91; O 0.63 1.45 2.00; O 0.62 -0.72 -2.54; O -1.88 -0.21 -2.07; O 1.93 -1.97 -0.66; O 0.77 3.20 0.06; O 0.34 2.27 -2.36; O 2.54 1.06 -1.90; Si 1.84 -1.72 -2.27; Si -0.83 -0.70 -3.23; Si 1.15 2.92 1.63; Si -0.20 3.33 -1.24; O -1.73 3.03 -0.81; Si 1.48 -3.27 0.21; O 1.26 -2.89 1.73; Si 0.34 -2.21 2.87; O -1.41 0.96 3.22; Si -2.44 2.67 0.62; O 0.09 -3.83 -0.42; O 3.98 0.31 0.20"}}, "cell 5": {"energy_above_the_free_gas_eV": {"r²SCAN+rVV10": -0.79, "rev-vdW-DF2": -0.66, "PBE0-D3(BJ)": -0.78, "r²SCAN": -0.52}, "r²SCAN+rVV10": {"zero-point_energy_above_the_free_gas's_eV": 0.18, "gas's_wavenumbers_per_cm": [190, 300, 330, 490, 840, 870, 1350, 1620, 1630, 3300, 3370, 3500], "gas's_bonds_Å": [1.021, 1.027, 1.032], "nearest_contacts_Å": "H···O 1.91, N···Si 1.91, H···O 2.03, H···O 2.30, N···O 2.44, H···O 2.64", "gas's_Bader_charge": 0.05, "from_its_centre_to_the_untouched_film's_nearest_atom_Å": 2.07, "film's_largest_move_Å": "O 0.60", "film's_strain_energy_eV": 1.78, "film's_bonds_changed": "none", "gas's_atoms_from_its_centre_Å": "N 0.01 -0.06 -0.02; H 0.88 0.44 0.21; H -0.47 0.48 -0.74; H -0.56 -0.08 0.84", "film's_atoms_within_4_Å_of_that_centre": "Si 0.58 -1.77 -0.64; O 1.02 -2.00 1.06; O -0.12 -1.30 -2.14; O 2.13 -1.46 -1.13; O -1.04 0.54 2.57; O 2.50 1.63 -0.05; O -2.83 -1.04 -1.02; O -0.10 -3.30 -0.78; Si 0.37 1.05 3.25; O 1.65 0.04 3.13; O 0.75 2.46 2.56; O 0.88 3.07 -1.74; Si -1.10 -1.01 -3.34; O -2.13 0.25 -3.03; Si 2.04 3.09 -0.63; O -3.24 1.61 -1.03; Si -3.28 0.26 -1.90; Si 0.60 -3.15 2.10; O -3.22 1.63 1.54; Si 3.00 -0.93 -2.37; O -0.94 -2.83 2.57; Si -2.66 0.78 2.80; O 2.88 0.67 -2.63"}}}, "run_times": ["r²SCAN+rVV10 relaxation and vibrations of the free gas, in VASP (4 atoms): 650 s on 16 vCPUs (Intel Xeon).", "single points in r²SCAN+rVV10, then rev-vdW-DF2, then r²SCAN, then PBE0-D3(BJ), in VASP, 16 runs (4 to 124 atoms): 165 to 1,918 s each on 16 vCPUs (AMD EPYC, Intel Xeon).", "r²SCAN+rVV10 relaxation of the film alone, in VASP, 13 runs (120 atoms): 204 to 754 s each on 16 vCPUs (AMD EPYC, Intel Xeon).", "the search for sites and paths with the learned potential PET-MAD-S 1.6, 5 runs (124 atoms): 6,597 to 11,221 s each on 16 vCPUs (AMD EPYC).", "r²SCAN+rVV10 relaxation of the gas at a site, in VASP, 17 runs (124 atoms): 158 to 448 s each on 16 vCPUs (AMD EPYC, Intel Xeon).", "r²SCAN+rVV10 search for the saddle at a top, in VASP, 21 runs (124 atoms): 320 to 2,867 s each on 16 vCPUs (AMD EPYC, Intel Xeon).", "r²SCAN+rVV10 relaxations from both sides of the highest top, in VASP, 5 runs (124 atoms): 1,220 to 3,073 s each on 16 vCPUs (AMD EPYC, Intel Xeon).", "single points in r²SCAN+rVV10, in VASP, 10 runs (120 atoms): 205 to 356 s each on 16 vCPUs (AMD EPYC, Intel Xeon).", "r²SCAN+rVV10 vibrations of the gas in the held film, in VASP, 10 runs (124 atoms): 1,121 to 2,352 s each on 16 vCPUs (AMD EPYC, Intel Xeon)."]}